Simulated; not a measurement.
{"formula": "Rb2KCdF6", "space_group": "P2_1/c", "property": "band gap", "method": {"name": "HSE06, without phonons or spin–orbit coupling", "program": "dft", "known_error": "We have no test on such magnets, and in our tests on 44 magnetic insulators of 3d metals HSE06 missed the measured gap by 0.7 eV on average."}, "notes": ["The least direct gap is taken within one spin.", "HSE06's band edges were sought on its k-mesh, at points where the ground state's bands lie at or near their edges, and where its own levels pointed to a narrower gap. So a place that symmetry doesn't fix is usually taken from those bands, and is only rough.", "Coordinates of k are in the reciprocal axes of the conventional cell.", "The remaining notes are on the crystal's structure and ground state.", "Without a U, r²SCAN can turn an insulating oxide or halide with moments into a metal.", "r²SCAN can give a metal moments that are too large, or that the real one lacks, and can choose the wrong order."], "caution": "The crystal's structure or ground state is in some doubt; see the notes after the results.", "values": {"band_gap_eV": 0.43, "gap_type": "indirect", "valence_top_at": "zone-boundary point k = (0.5, 0, 0)", "conduction_bottom_at": "Γ", "least_direct_gap_eV": 0.53, "least_direct_gap_at": "near k = (0.22, 0.22, −0.22)", "sizes_of_the_largest_moments_within_atomic_spheres_μB": {"F": 0.23, "Cd": 0.23}}, "structure": {"cell": {"a": 6.39, "b": 6.535, "c": 11.102, "beta": 124.94}, "sites": [["Rb", "4e", 0.2607, 0.0432, 0.7503], ["K", "2a", 0, 0, 0], ["Cd", "2d", 0.5, 0, 0.5], ["F", "4e", 0.1986, 0.0253, 0.2727], ["F", "4e", 0.268, 0.688, 0.0362], ["F", "4e", 0.3585, 0.2331, 0.0434]], "relaxed_in": "r²SCAN", "starting_structure": "a calculated one from the Alexandria database"}, "ground_state": {"method": "r²SCAN", "program": "dft", "energy_above_hull_meV_per_atom": 17, "band_gap_eV": 0.0, "magnetic_order": "ferromagnetic", "kind_of_order_is_decided_in_this_method": false}, "notes_on_the_results": {"notes": ["Both edges belong to the minority spin.", "The remaining notes are on the crystal's structure and ground state.", "The magnetic order is undecided, since the lowest states are too close to rank with confidence."]}, "run_times": {"this_property": ["HSE06 single point with band energies, 3 runs (20 atoms, 54 k-points, spin-polarised): from 7.1 min (bands at 8 k-points) to 8.0 min (bands at 17 k-points) on 32 vCPUs (Intel Xeon), summing to 23 min."]}}